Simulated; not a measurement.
{"formula": "Y2MnCo3Ge4", "space_group": "P-4m2", "property": "plasma frequency and Fermi velocity", "method": {"name": "r²SCAN", "program": "The DFT code and BoltzTraP2 26.3.1", "known_error": "In our tests on 28 metals, its plasma frequencies missed the measured ones by 13% in the median and were mostly too high, most of all in the magnets Fe and FeSn, at 1.7 and 2.6 times the measured."}, "notes": ["BoltzTraP2 interpolated the bands from 1143 irreducible k-points. The sums over the Fermi surface are at 300 K, without spin–orbit coupling. The plasma frequency is Drude's, unscreened. All electrons are taken to have one mean free path λ, which isn't calculated. Correlations that make electrons heavier are left out.", "These are the figures of the magnetic order that is given, and can change much with that order.", "The remaining notes are on the crystal's structure and ground state.", "r²SCAN puts the magnetic metals Cr, Fe and Co too low in energy beside many of their compounds, so one that has been made can seem unstable, most of all where that element is among its competing phases.", "r²SCAN can give a metal moments that are too large, or that the real one lacks, and can choose the wrong order."], "structure": {"cell": {"a": 4.021, "c": 10.103}, "sites": [["Y", "2g", 0, 0.5, 0.2648], ["Mn", "1a", 0, 0, 0], ["Co", "1b", 0.5, 0.5, 0], ["Co", "2g", 0, 0.5, 0.6197], ["Ge", "1c", 0.5, 0.5, 0.5], ["Ge", "1d", 0, 0, 0.5], ["Ge", "2g", 0, 0.5, 0.8483]], "relaxed_in": "r²SCAN", "starting_structure": "a calculated one from the Alexandria database"}, "values": {"plasma_frequency_eV": 3.72, "rms_fermi_velocity_1e5_m_per_s": 4.05, "resistivity_times_mean_free_path_1e-16_ohm_m2": 15.3, "lowest_plasma_frequency_eV": 1.34, "highest_plasma_frequency_eV": 4.46, "resistivity_times_mean_free_path_along_best_axis_1e-16_ohm_m2": 10.8, "resistivity_times_mean_free_path_along_worst_axis_1e-16_ohm_m2": 86.3}, "ground_state": {"method": "r²SCAN", "program": "dft", "energy_above_hull_meV_per_atom": 58, "magnetic_order": "antiferromagnetic"}, "notes_on_the_results": {"notes": ["The plasma frequency is 4.46 eV in the ab plane and 1.34 along c, with a root mean square of 3.72. On their own k-mesh, these sums have 0.53 states per eV and atom at the Fermi level.", "The resistivity times λ is 10.8 × 10⁻¹⁶ Ω m² in the ab plane and 86.3 along c, with a harmonic mean of 15.3."]}, "run_times": {"this_property": ["r²SCAN single point with band energies, 12 runs (20 atoms, 288 k-points, spin-polarised): from 50 s (bands at 40 k-points) to 4.1 min (bands at 320 k-points) on 16 vCPUs (AMD EPYC), summing to 31 min.", "BoltzTraP2, band interpolation and Boltzmann transport, 5 runs (20 atoms, 28 bands): from 7 s (40 irreducible k-points) to 19 s (1,143 irreducible k-points) on 4 vCPUs (AMD EPYC), summing to 51 s.", "Together these used 8.4 vCPU-hours."]}}